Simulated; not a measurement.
{"property": "how strain changes a point defect's energies", "host": "B2 NiAl", "formula": "NiAl", "defect": "W on a site of Al", "symbol": "W_Al", "method": "Plane-wave PAW DFT, in a supercell of 128 sites with 6×6×6 k-points, Methfessel–Paxton smearing of 0.2 eV and the defect's own symmetry, at 0 K and without vibrations, dispersion or spin–orbit coupling. It started on that site and was rattled and relaxed, and no other site was searched. PBEsol relaxed the atoms to 0.005 eV/Å without strain, and to 0.01 at each strain of the series. r²SCAN and RPBE each moved the atoms again, without strain. Each method has its own lattice and elastic constants, and its cutoff's middle is 390 eV in PBEsol, 570 eV in r²SCAN and 390 eV in RPBE. Each relaxed cell was searched for lower electronic states of that symmetry. A strained one starts from the unstrained structure and magnetic order, so another form may come lower under strain. Dipoles come from the stress less the perfect supercell's, averaged over the defect's own symmetry.", "known_error": "On about 4×4×4 k-points the main method (PBEsol, or RPBE in Fe, Co and Ni) missed 63 measured volumes of solutes and vacancies in elemental metals by just over 25% of their mean size on average, with every clear sign right, which narrowly fails a mark that was set beforehand. It was worst in iron and for both vacancies that were checked, whose contractions came out about twice the measured ones. No compound was checked. The series' departures from straight lines depend on the k-mesh, and are unsure.", "definitions": "Strain and stress are positive in tension. The conventional cell's a lies along x and its b in the plane of x and y, and tensors are listed as xx, yy, zz, yz, xz and xy. The elastic dipole is minus the formation energy's slope in the strain, with the atoms' chemical potentials fixed. The relaxation volume is that energy's slope in the pressure, where 1 Å³ is 6.24 meV/GPa. It's the crystal's change of volume at a fixed number of sites. An atom's listed neighbours are only its nearest, and may leave out bonds that are over about a tenth longer. Under biaxial strain the crystal is a film on the named plane with a free face, and under uniaxial stress a bar along the named direction with free sides, both by linear elasticity.", "notes": [], "host_crystal": {"space_group": "Pm-3m", "a_b_c_Å": {"PBEsol": [2.862, 2.862, 2.862], "r²SCAN": [2.864, 2.864, 2.864], "RPBE": [2.916, 2.916, 2.916]}, "volume_per_atom_Å3": {"PBEsol": 11.72, "r²SCAN": 11.74, "RPBE": 12.4}, "bulk_modulus_GPa": {"PBEsol": 173, "r²SCAN": 176, "RPBE": 149}, "elastic_constants_in_PBEsol_GPa": {"C11": 225, "C12": 147, "C44": 128}}, "structure_in_PBEsol": {"point_group_within_0.04_Å": "m-3m", "in_words": "One W has 8 Ni at 2.48 Å, and lies on a site of Al, which in the perfect crystal has 8 neighbours at a mean 2.48 Å.", "nearest_atoms_Å": ["W 0.00 0.00 0.00", "Ni -1.43 -1.43 -1.43", "Ni -1.43 -1.43 1.43", "Ni 1.43 -1.43 -1.43", "Ni 1.43 -1.43 1.43", "Ni -1.43 1.43 -1.43", "Ni 1.43 1.43 -1.43", "Ni -1.43 1.43 1.43", "Ni 1.43 1.43 1.43"]}, "Bader_charges_and_volumes_in_PBEsol": "W +0.34 e and 15.0 Å³; the perfect host's Al +1.74 e and 6.2 Å³; the perfect host's Ni -1.74 e and 17.2 Å³", "elastic_dipole_eV": {"PBEsol": [5.0, 5.0, 5.0, 0.0, 0.0, 0.0], "r²SCAN": [5.5, 5.5, 5.5, 0.0, 0.0, 0.0], "RPBE": [4.4, 4.4, 4.4, 0.0, 0.0, 0.0]}, "relaxation_volume_Å3": {"PBEsol": 4.7, "r²SCAN": 5.0, "RPBE": 4.7}, "slopes_of_the_formation_energy": {"meV_per_%_of_biaxial_strain": {"(0 0 1)": {"PBEsol": -35, "r²SCAN": -40, "RPBE": -30}}, "meV_per_%_of_strain_under_uniaxial_stress": {"[1 0 0]": {"PBEsol": -11, "r²SCAN": -12, "RPBE": -9}}}, "agreement_of_the_methods": "Each of the defect's volumes and slopes has 3 methods. Of the 3 that aren't close to zero, they agree on every sign, and their range is a median 25% of the largest size.", "series_in_PBEsol": {"hydrostatic_pressure": {"volume_change_%": [-1.5, 0.0, 1.5], "pressure_GPa": [2.68, 0.0, -2.5], "defect": {"change_in_formation_energy_meV": [78, 0, -72], "mean_distance_from_W_to_its_8_nearest_Ni_Å": [2.476, 2.484, 2.495]}}, "biaxial_strain_on_(0 0 1)": {"strain_%": [-2.0, -1.0, 0.0, 1.0, 2.0], "stress_GPa": [-3.42, -1.75, 0.0, 1.86, 3.87], "volume_change_per_unit_strain": 0.69, "defect": {"change_in_formation_energy_meV": [67, 35, 0, -35, -71], "mean_distance_from_W_to_its_8_nearest_Ni_Å": [2.479, 2.481, 2.484, 2.489, 2.494]}}, "uniaxial_stress_along_[1 0 0]": {"strain_%": [-1.0, 0.0, 1.0], "stress_GPa": [-1.16, 0.0, 1.02], "volume_change_per_unit_strain": 0.21, "defect": {"change_in_formation_energy_meV": [10, 0, -11], "mean_distance_from_W_to_its_8_nearest_Ni_Å": [2.483, 2.484, 2.486]}}}, "run_times": ["PBEsol relaxation, in the DFT code (128 atoms): 33 s on 32 vCPUs (AMD EPYC).", "PBEsol relaxation and search for lower states of the perfect supercell, in the DFT code (128 atoms): 56 s on 32 vCPUs (AMD EPYC).", "PBEsol relaxation and search for lower states, in the DFT code (128 atoms): 140 s on 32 vCPUs (AMD EPYC).", "PBEsol relaxations and searches for lower states under strain of the perfect supercell, in the DFT code, 3 runs (128 atoms): 116 to 393 s each on 32 vCPUs (AMD EPYC).", "PBEsol relaxations and searches for lower states under strain, in the DFT code, 3 runs (128 atoms): 273 to 1,036 s each on 32 vCPUs (AMD EPYC).", "r²SCAN relaxation and search for lower states of the perfect supercell, in the DFT code (128 atoms): 123 s on 32 vCPUs (AMD EPYC).", "r²SCAN relaxation and search for lower states, in the DFT code (128 atoms): 441 s on 32 vCPUs (AMD EPYC).", "RPBE relaxation and search for lower states of the perfect supercell, in the DFT code (128 atoms): 76 s on 32 vCPUs (AMD EPYC).", "RPBE relaxation and search for lower states, in the DFT code (128 atoms): 164 s on 32 vCPUs (AMD EPYC)."]}